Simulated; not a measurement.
{"formula": "CuInZrSe3", "space_group": "Cmcm", "property": "Seebeck coefficient against doping and temperature", "of": {"carriers": "electrons"}, "method": {"name": "Boltzmann equation at a constant relaxation time, on r²SCAN's bands with spin–orbit coupling", "program": "The DFT code and BoltzTraP2 26.3.1", "known_error": "In our tests on 18 doped crystals with gaps under 1 eV in r²SCAN, it missed 76 measured coefficients by 24 μV/K in the median, and nine in ten by under 100. Our checks add no k-points between the lines that a note describes, so a value can occasionally be off by several times what they show, above all where many bands cross near an edge, as in a supercell."}, "notes": ["Each mass is that of one parabolic band with as many electrons and the same conductivity or Seebeck coefficient. Those are of the electrons alone, and count the undoped crystal's own among them.", "While one sign of carrier conducts, the coefficient depends on how the relaxation time changes with energy, and not on its length. The second set of values has scattering in proportion to the density of states, which in doped crystals missed measurements by more, nearly always falling short, and sometimes had the wrong sign.", "The highest power factor is sought among the dopings of 10¹⁷ to 10²¹ per cm³ that give the coefficient the carriers' own sign, and leave the Fermi level within 0.5 eV of the gap.", "Doping only moves the Fermi level in the static crystal's bands, which is crude at 10²¹ per cm³. Phonon drag and polarons are left out, and whether the crystal can be so doped or so heated isn't calculated.", "The remaining notes are on the crystal's structure and ground state.", "r²SCAN puts Cu's and Ag's filled d levels too high, so such a compound's gap is typically 0.6 to 1.1 eV too narrow, and can close."], "caution": "Some of these results are doubtful; see the notes after them.", "values": {"net_doping_per_cm3": [1e+18, 1e+19, 1e+20, 1e+21], "seebeck_coefficient_microvolt_per_K": {"300 K": [-560, -367, -198, -41], "600 K": [-186, -435, -265, -82], "900 K": [-31, -154, -289, -115]}, "seebeck_coefficient_with_scattering_by_density_of_states_microvolt_per_K": {"300 K": [-430, -241, -111, -33], "600 K": [0, -346, -209, -58], "900 K": [48, -55, -237, -80]}, "seebeck_coefficient_by_axis_microvolt_per_K": {"a": {"300 K": [-577, -383, -207, -42], "600 K": [-423, -457, -270, -83], "900 K": [-226, -304, -300, -114]}, "b": {"300 K": [-535, -344, -186, -33], "600 K": [293, -329, -258, -67], "900 K": [277, 199, -229, -107]}, "c": {"300 K": [-486, -294, -136, -19], "600 K": [259, -309, -215, -79], "900 K": [293, 216, -208, -126]}}, "conductivity_over_relaxation_time_1e18_per_ohm_m_s": {"300 K": [0.044, 0.44, 4.2, 36], "600 K": [0.12, 0.41, 3.9, 34], "900 K": [0.9, 0.97, 3.6, 31]}, "conductivity_over_relaxation_time_by_axis_1e18_per_ohm_m_s": {"a": {"300 K": [0.1, 1.0, 10, 96], "600 K": [0.23, 1.0, 10, 91], "900 K": [1.7, 2.1, 9.5, 83]}, "b": {"300 K": [0.0072, 0.07, 0.61, 5.5], "600 K": [0.046, 0.065, 0.56, 4.6], "900 K": [0.39, 0.32, 0.54, 4.1]}, "c": {"300 K": [0.022, 0.21, 1.5, 5.5], "600 K": [0.075, 0.12, 0.99, 5.6], "900 K": [0.64, 0.53, 0.86, 5.7]}}, "undoped_seebeck_coefficient_microvolt_per_K": {"300 K": 52, "600 K": -11, "900 K": -16}, "undoped_seebeck_coefficient_with_scattering_by_density_of_states_microvolt_per_K": {"300 K": 360, "600 K": 141, "900 K": 59}, "undoped_seebeck_coefficient_by_axis_microvolt_per_K": {"a": {"300 K": -555, "600 K": -314, "900 K": -215}, "b": {"300 K": 708, "600 K": 387, "900 K": 283}, "c": {"300 K": 493, "600 K": 371, "900 K": 299}}, "undoped_conductivity_over_relaxation_time_1e18_per_ohm_m_s": {"300 K": 0.00044, "600 K": 0.11, "900 K": 0.9}, "undoped_conductivity_over_relaxation_time_by_axis_1e18_per_ohm_m_s": {"a": {"300 K": 0.00062, "600 K": 0.19, "900 K": 1.6}, "b": {"300 K": 0.00029, "600 K": 0.058, "900 K": 0.4}, "c": {"300 K": 0.00041, "600 K": 0.09, "900 K": 0.66}}, "undoped_carriers_of_each_sign_per_cm3": {"300 K": 4500000000000000.0, "600 K": 1.4e+18, "900 K": 1.3e+19}, "fermi_level_above_the_conduction_band_bottom_eV": {"300 K": [-0.08, -0.02, 0.05, 0.2], "600 K": [-0.21, -0.13, 0.0, 0.19], "900 K": [-0.23, -0.21, -0.07, 0.17]}, "conductivity_mass_in_electron_masses": {"300 K": [0.64, 0.64, 0.67, 0.79], "600 K": [0.71, 0.72, 0.73, 0.84], "900 K": [0.79, 0.79, 0.8, 0.92]}, "seebeck_mass_in_electron_masses": {"300 K": [1.7, 1.7, 2.0, 1.4], "600 K": [1.8, 1.8, 1.8, 1.4], "900 K": [1.6, 1.6, 1.6, 1.4]}, "highest_power_factor_over_relaxation_time_1e10_W_per_m_K2_s": {"300 K": 18, "600 K": 35, "900 K": 47}, "doping_at_that_power_factor_per_cm3": {"300 K": 2e+20, "600 K": 3e+20, "900 K": 5e+20}, "seebeck_coefficient_at_that_power_factor_microvolt_per_K": {"300 K": -147, "600 K": -170, "900 K": -174}, "gap_of_these_bands_eV": 0.43}, "structure": {"cell": {"a": 3.845, "b": 14.425, "c": 10.137}, "sites": [["Cu", "4c", 0, 0.4647, 0.25], ["In", "4c", 0, 0.749, 0.25], ["Zr", "4a", 0, 0, 0], ["Se", "4c", 0, 0.0691, 0.25], ["Se", "8f", 0, 0.3716, 0.0532]], "relaxed_in": "r²SCAN", "starting_structure": "a calculated one from the Alexandria database"}, "ground_state": {"method": "r²SCAN", "program": "dft", "energy_above_hull_meV_per_atom": 51, "magnetic_order": "none"}, "notes_on_the_results": {"notes": ["The undoped crystal's own electrons and holes change the coefficient by 10 μV/K or more up to 10¹⁹ per cm³ at 600 K and up to 10²⁰ at 900 K, and the second set's often at heavier doping and lower temperature too. Those values hang on the gap, and on giving electrons and holes the same relaxation time. r²SCAN usually makes a gap too narrow.", "The bands have a gap of 0.43 eV, against a gap of 0.44 eV without spin–orbit coupling.", "Within 0.3 eV of their bottom, the conduction bands have minima at Γ (one valley), at the zone-boundary point k = (0, 1, 0.5) (one valley, 0.09 eV higher) and at the zone-boundary point k = (0.5, 0.5, 0) (2 valleys, 0.30 eV higher). Here k is in the reciprocal axes of the conventional cell. Valleys with a barrier of under 15 meV between them count as one. Where two bands cross, the interpolation can make the crossing look like a valley.", "The sums count the calculated bands' states within 1.2 eV of the band edges, with BoltzTraP2's limit on the Fermi function's argument (fd._FD_XMAX) set to 60. For the second set, our script finds the mean squared velocity at each energy in bins of 0.005 meV, on up to eight randomly shifted k-meshes.", "BoltzTraP2 interpolated the bands from 588 k-points that symmetry leaves distinct, and misses further points near the edges by about 1 meV. The crystal's lattice planes lie up to 10.1 Å apart, so each k-point near a band edge was put on a line of 12 across the zone, at right angles to those planes. As a check, the sums were repeated with lines of half as many, and with a Fourier series that is smoother from one line to the next, each time with other random shifts. That changes the given tables of Seebeck coefficients and conductivities by 3% or less, with a coefficient's size taken as at least 86 μV/K and at most 500.", "The undoped values hang on the gap, and the coefficient above all on the assumption that electrons and holes have the same relaxation time. At 600 and 900 K the two sets disagree even in its sign, so the bands alone don't settle it. At 300 K they hold only for a perfect crystal, since a real one's defects can outnumber so few carriers.", "The values without an axis are for grains of all orientations side by side. It can conduct under 5% as well along b as it does at best, so the coefficient there is of little use, and a few carriers of the other sign can set it."]}, "run_times": {"this_property": ["r²SCAN+SOC single point with band energies, 4 runs (12 atoms, 80 k-points): from 22 s (bands at 14 k-points) to 2.9 min (bands at 181 k-points) on 16 vCPUs, summing to 4.4 min.", "r²SCAN+SOC single point with band energies, 2 runs (12 atoms, 80 k-points): 2.5 min (bands at 149 k-points) and 4.0 min (bands at 150 k-points) on 16 vCPUs (Intel Xeon).", "BoltzTraP2, band interpolation and Boltzmann transport, 3 runs (12 atoms, 12 bands): from 14 s to 32 s (both of those: 588 irreducible k-points) on 4 vCPUs (Intel Xeon), summing to 69 s.", "BoltzTraP2, band interpolation and search for valleys (12 atoms, 12 bands, 295 irreducible k-points): 7 s on 4 vCPUs (AMD EPYC).", "Together these used 3.0 vCPU-hours."]}}